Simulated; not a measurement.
{"formula": "Fe(SO4)2", "space_group": "C2/m", "property": "plasma frequency and Fermi velocity", "method": {"name": "r²SCAN+U+rVV10 (U = 2.5 eV on Fe)", "program": "The DFT code and BoltzTraP2 26.3.1", "known_error": "In our tests on 28 metals, its plasma frequencies missed the measured ones by 13% in the median and were mostly too high, most of all in the magnets Fe and FeSn, at 1.7 and 2.6 times the measured."}, "notes": ["BoltzTraP2 interpolated the bands from 3186 irreducible k-points. The sums over the Fermi surface are at 300 K, without spin–orbit coupling. The plasma frequency is Drude's, unscreened. All electrons are taken to have one mean free path λ, which isn't calculated. Correlations that make electrons heavier are left out.", "These figures depend on the U, and this method can leave a real Mott insulator metallic.", "These are the figures of the magnetic order that is given, and can change much with that order.", "The remaining notes are on the crystal's structure and ground state.", "r²SCAN+U+rVV10 can choose the wrong magnetic order, or give one to a crystal that really has none."], "caution": "Some of these results are doubtful; see the notes after them.", "structure": {"cell": {"a": 8.175, "b": 5.27, "c": 6.115, "beta": 90.75}, "sites": [["Fe", "2a", 0, 0, 0], ["S", "4i", 0.3556, 0, 0.7508], ["O", "4i", 0.2343, 0, 0.9279], ["O", "4i", 0.2826, 0, 0.532], ["O", "8j", 0.0391, 0.2724, 0.2248]], "relaxed_in": "r²SCAN+U+rVV10 (U = 2.5 eV on Fe)", "starting_structure": "a calculated one from the Alexandria database"}, "values": {"plasma_frequency_eV": 0.87, "rms_fermi_velocity_1e5_m_per_s": 1.51, "resistivity_times_mean_free_path_1e-16_ohm_m2": 107, "lowest_plasma_frequency_eV": 0.15, "highest_plasma_frequency_eV": 1.23, "resistivity_times_mean_free_path_along_best_axis_1e-16_ohm_m2": 54.4, "resistivity_times_mean_free_path_along_worst_axis_1e-16_ohm_m2": null, "spin_polarisation_of_current_percent": -100}, "ground_state": {"method": "r²SCAN+U+rVV10", "program": "dft", "energy_above_hull_meV_per_atom": 86, "magnetic_order": "ferromagnetic", "kind_of_order_is_decided_in_this_method": false}, "notes_on_the_results": {"notes": ["The plasma frequency is 1.23 eV at 19° from [101], 0.86 along b and 0.15 at 3° from [10−1], with a root mean square of 0.87.", "The resistivity times λ is 54.4 × 10⁻¹⁶ Ω m² at 19° from [101], 108 along b and 2600 at 3° from [10−1], with a harmonic mean of 107. A product of over 999 isn't given as a value, since it is only rough, and the k-mesh's noise can make it far too low.", "The mean plasma frequency is 0.00 eV for the majority spin and 0.87 eV for the minority spin, which add in squares. In these sums the two spins have 0.00 and 0.15 states per eV and atom. With one relaxation time, the current's spin polarisation is 100%, in favour of the minority spin.", "A plasma frequency under 0.2 eV may be mostly the k-mesh's noise.", "In this method it has few carriers, whose number rests on a slight overlap of the bands, so these figures are only rough.", "The remaining notes are on the crystal's structure and ground state.", "The crystal's relaxation moved far from the starting structure.", "The crystal's relaxation began in space group P-3m1 with 11 atoms in the primitive cell, and didn't keep that symmetry.", "The magnetic order is undecided, since the lowest states are too close to rank with confidence.", "The crystal comes out as a metal with its U, which suits insulators: a U favours moments, and an order of charges or orbitals that would open a gap can be missed."]}, "run_times": {"this_property": ["r²SCAN+U+rVV10 single point with band energies, 11 runs (11 atoms, 672 k-points, spin-polarised): from 26 s (bands at 163 k-points) to 38 s (bands at 797 k-points) on 16 vCPUs (AMD EPYC), summing to 6.0 min.", "BoltzTraP2, band interpolation and Boltzmann transport, 3 runs (11 atoms, 5 bands): from 4 s (163 irreducible k-points) to 5 s (1,150 irreducible k-points) on 4 vCPUs (AMD EPYC), summing to 13 s.", "BoltzTraP2, band interpolation and Boltzmann transport (11 atoms, 5 bands, 3,186 irreducible k-points): 22 s on 32 vCPUs (Intel Xeon).", "Together these used 1.8 vCPU-hours."]}}